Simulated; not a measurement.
{"formula": "BaSr2O3", "space_group": "P-3m1", "property": "phonon spectrum", "method": {"name": "harmonic phonons by finite displacements in r²SCAN", "program": "The DFT code for the forces and phonopy 4.13 for the interpolation, with our own scripts for the force constants and sums", "known_error": "In our tests of r²SCAN on insulators without moments, the highest optical frequency at Γ, without any longitudinal shift, was typically 1.3% from the measured one (91 crystals) and the entropy at 298 K 1.2% (62), with nine in ten within about 6 and 4%, but one soft polar mode was 30% too low."}, "notes": ["The force constants are from frozen waves at 8 distinct wavevectors, on a superlattice that is at least 14 Å across.", "The LO–TO splitting is from Born charges and ε∞ found by perturbation theory with r²SCAN.", "The optical frequencies at Γ are without the shift of the longitudinal modes.", "The sums over the modes are given whether or not the crystal survives to each temperature, and leave out anharmonicity and thermal expansion.", "An instability between the calculated wavevectors could be missed, as could a weak one to a uniform strain.", "The Debye temperature is that of a Debye spectrum with the same mean frequency, and can lie far from the usual one, which rests on the sound waves.", "The dispersion's lines are in the reciprocal axes of the conventional cell, and run from Γ up to the wave that doubles the primitive cell. A point with * is interpolated, which is least sure for the lowest branches, and can make a real mode imaginary. At ζ = 0 the longitudinal modes have their shift for that direction.", "The remaining notes are on the crystal's structure and ground state.", "The gap in r²SCAN is typically 20 to 30% too narrow, by our tests."], "structure": {"cell": {"a": 3.731, "c": 9.195}, "sites": [["Ba", "1a", 0, 0, 0], ["Sr", "2d", "1/3", "2/3", 0.3404], ["O", "1b", 0, 0, 0.5], ["O", "2d", "1/3", "2/3", 0.8189]], "relaxed_in": "r²SCAN", "starting_structure": "a calculated one from the Open Quantum Materials Database"}, "values": {"has_imaginary_modes": false, "highest_frequency_cm-1": 449, "optical_frequencies_at_gamma_cm-1": [67, 67, 90, 90, 156, 177, 177, 184, 185, 231, 231, 244, 244, 424, 433], "highest_longitudinal_frequency_at_gamma_cm-1": 449, "frequencies_at_zone_boundary_cm-1": {"A": [45, 45, 54, 54, 87, 90, 90, 102, 191, 191, 206, 206, 207, 255, 255, 418, 442, 446], "L": [75, 77, 105, 114, 119, 139, 150, 171, 195, 204, 231, 239, 253, 255, 263, 297, 326, 415], "M": [75, 82, 104, 112, 119, 122, 162, 171, 200, 201, 207, 238, 241, 247, 267, 293, 384, 388]}, "dispersion_cm-1": {"(ζ, 0, 0)": {"ζ = 0": [0, 0, 0, 67, 70, 90, 90, 156, 177, 184, 185, 231, 231, 243, 244, 424, 433, 444], "ζ = 1/8*": [37, 38, 65, 73, 86, 94, 102, 157, 182, 186, 193, 226, 228, 242, 246, 410, 414, 442], "ζ = 1/4": [60, 64, 87, 103, 105, 117, 129, 162, 176, 202, 216, 220, 231, 237, 250, 361, 391, 429], "ζ = 3/8*": [72, 79, 99, 112, 115, 123, 158, 168, 189, 203, 220, 230, 233, 251, 253, 310, 378, 408], "ζ = 1/2": [75, 82, 104, 112, 119, 122, 162, 171, 200, 201, 207, 238, 241, 247, 267, 293, 384, 388]}, "(ζ, ζ, 0)": {"ζ = 0": [0, 0, 0, 67, 70, 90, 90, 156, 177, 184, 185, 231, 231, 243, 244, 424, 433, 444], "ζ = 1/6*": [66, 74, 100, 104, 115, 118, 139, 163, 174, 213, 220, 223, 232, 241, 252, 361, 365, 422], "ζ = 1/4": [77, 94, 109, 123, 129, 141, 154, 170, 177, 225, 229, 234, 247, 250, 275, 326, 333, 390], "ζ = 1/3*": [78, 105, 105, 140, 140, 146, 163, 163, 175, 234, 239, 239, 253, 253, 275, 341, 342, 342], "ζ = 1/2": [75, 82, 104, 112, 119, 122, 162, 171, 200, 201, 207, 238, 241, 247, 267, 293, 384, 388]}, "(0, 0, ζ)": {"ζ = 0": [0, 0, 0, 67, 67, 90, 90, 161, 177, 177, 185, 231, 231, 244, 244, 424, 433, 449], "ζ = 1/8*": [14, 14, 24, 66, 66, 90, 90, 153, 178, 178, 191, 227, 227, 247, 247, 423, 434, 449], "ζ = 1/4*": [27, 27, 48, 63, 63, 90, 90, 136, 182, 182, 199, 219, 219, 251, 251, 421, 437, 448], "ζ = 3/8*": [38, 38, 58, 58, 71, 90, 90, 117, 187, 187, 205, 210, 210, 254, 254, 419, 440, 447], "ζ = 1/2": [45, 45, 54, 54, 87, 90, 90, 102, 191, 191, 206, 206, 207, 255, 255, 418, 442, 446]}}, "density_of_states": {"bin_width_cm-1": 25, "percent_of_modes": [0, 1, 5, 10, 12, 7, 9, 7, 10, 14, 8, 1, 2, 2, 3, 3, 3, 2]}, "mean_frequency_cm-1": 200, "mean_frequency_by_element_cm-1": {"Ba": 101, "Sr": 138, "O": 274}, "debye_temperature_of_the_mean_frequency_K": 383, "widest_gap_cm-1": 0, "zero_point_energy_meV_per_atom": 37.2, "vibrational_free_energy_meV_per_atom": {"50 K": 37, "100 K": 34, "200 K": 17, "298 K": -9, "600 K": -133, "1000 K": -355}, "vibrational_entropy_J_per_K_mol_atoms": {"50 K": 2.7, "100 K": 9.4, "200 K": 21.6, "298 K": 30.3, "600 K": 46.9, "1000 K": 59.4}, "isochoric_heat_capacity_J_per_K_mol_atoms": {"50 K": 5.9, "100 K": 13.8, "200 K": 20.6, "298 K": 22.8, "600 K": 24.4, "1000 K": 24.7}, "isochoric_specific_heat_at_298_K_J_per_g_K": 0.379, "mean_on_site_force_constant_N_per_m": {"Ba": 99, "Sr": 111, "O": 76}, "rms_displacement_along_one_axis_at_298_K_Å": {"Ba": 0.089, "Sr": 0.081, "O": 0.096}, "rms_displacement_along_one_axis_at_0_K_Å": {"Ba": 0.037, "Sr": 0.04, "O": 0.065}, "rms_displacement_by_axis_at_298_K_Å": {"Ba": {"c": 0.091, "perpendicular to c": 0.087}, "Sr": {"c": 0.08, "perpendicular to c": 0.082}, "O": {"c": 0.096, "perpendicular to c": 0.096}}}, "ground_state": {"method": "r²SCAN", "program": "dft", "energy_above_hull_meV_per_atom": 20, "magnetic_order": "none"}, "notes_on_the_results": {"notes": ["The zone's boundary is listed only where a wave doubles the cell. The softest mode there has 87% of its kinetic energy on Ba, and moves the atoms mostly perpendicular to c. Ba moves furthest.", "The spectrum has no gap wider than 6 cm⁻¹."]}, "run_times": {"this_property": ["r²SCAN single point, 9 runs (6 atoms, 256 k-points): 7 to 17 s each on 4 vCPUs (AMD EPYC), summing to 2.2 min.", "r²SCAN single point, 41 runs: from 9 s (12 atoms, 128 k-points) to 22 s (24 atoms, 64 k-points) on 16 vCPUs (AMD EPYC), summing to 10 min.", "r²SCAN DFPT permittivity and Born charges with their ground state (6 atoms, 72 k-points, further k-points of its own for the field's response): 12 s on 4 vCPUs (Intel Xeon 6975P-C).", "phonopy, phonon spectrum and thermal properties from given force constants (6 atoms): 2 s on 4 vCPUs (Intel Xeon).", "phonopy, phonon density of states from given force constants (6 atoms): 2 s on 4 vCPUs (Intel Xeon).", "phonopy, phonon dispersion from given force constants (6 atoms): 1 s on 4 vCPUs (Intel Xeon).", "Together these used 2.8 vCPU-hours."]}}